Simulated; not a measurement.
{"formula": "Ca2In", "space_group": "Pnma", "property": "surface energy and work function", "of": {"face": "(0 0 1)", "termination": "Ca, with In at 0.89 Å beneath it as cut"}, "method": {"name": "r²SCAN on a slab", "program": "dft", "known_error": "In our r²SCAN tests, work functions were 0.2 eV too low on average and up to 0.7 (37 faces of 16 crystals), and five elements' mean surface energies within 21% of measurement; compounds' are untested."}, "notes": ["The surface stress is rough: in our test on one face of a metal, it went from 0.8 to 1.9 N/m with the mesh and the thickness.", "The cut breaks 20.6 Ca–Ca (3.75 to 3.84 Å) and 15.4 Ca–In (3.22 to 3.70 Å) bonds per nm², for the two new faces together.", "The slab is bare and stoichiometric. A learned potential (PET-OMat) chose its cut and starting positions, from which r²SCAN relaxed it. A reconstruction may have been missed, and no other thickness was tried."], "caution": "The crystal's structure or ground state is in some doubt; see the notes after the results.", "values": {"surface_energy_J_per_m2": 0.71, "work_function_eV": 2.66, "tensile_surface_stress_averaged_over_directions_N_per_m": 0.6, "outer_atoms_move_out_from_slab_middle_A": {"Ca": 0.02}}, "structure": {"cell": {"a": 7.24, "b": 5.368, "c": 9.917}, "sites": [["Ca", "4c", 0.0331, 0.25, 0.2008], ["Ca", "4c", 0.1738, 0.25, 0.5665], ["In", "4c", 0.2264, 0.25, 0.8888]], "relaxed_in": "r²SCAN", "starting_structure": "a measured one from the Crystallography Open Database", "slab": {"atoms": 24, "thickness_A": 19.8, "surface_cell": {"a": 5.37, "b": 7.24, "gamma": 90.0}}}, "ground_state": {"method": "r²SCAN", "program": "dft", "energy_above_hull_meV_per_atom": 0, "magnetic_order": "none"}, "notes_on_the_results": {"notes": ["The remaining notes are on the crystal's structure and ground state.", "Learned potentials relaxed some other structures of this formula and put them higher, and DFT didn't calculate them, so one may still be lower."]}, "run_times": {"this_property": ["The learned potential PET-OMat, first guess at the structure, which DFT may not use (12 atoms): 9 s on 4 vCPUs (AMD EPYC).", "The learned potential PET-OMat, screening and relaxations of candidate slabs, 4 runs (at most 112 atoms): from 25 s (1 face) to 5.9 min (14 faces) on 16 vCPUs (AMD EPYC), summing to 7.8 min.", "r²SCAN relaxation in a fixed cell, 5 runs (24 atoms, cell with vacuum): from 26 s (21 k-points, 4 steps) to 64 s (28 k-points, 4 steps) on 16 vCPUs (AMD EPYC), summing to 3.6 min.", "r²SCAN single point, 8 runs: from 17 s (12 atoms, 594 k-points) to 78 s (24 atoms, 88 k-points, cell with vacuum) on 16 vCPUs (AMD EPYC), summing to 5.5 min.", "Together these used 4.5 vCPU-hours.", "These runs were for 5 cuts of its faces together."]}}